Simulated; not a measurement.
{"formula": "Y2NiPtGa4", "space_group": "Amm2", "property": "orbital make-up of the electronic states", "method": {"name": "r²SCAN, with Löwdin's projections of the states", "program": "our DFT code", "known_error": "In our tests on 61 crystals, our DFT code and VASP agreed within 0.05 eV on a centre and 1 point on a share nine times in ten, but another choice of orbitals often changes a share by 10 to 60% of itself, and typically moves a centre by 0.1 eV, or by 0.3 for an early metal's d and 0.7 for a metal's p."}, "notes": ["Our DFT code projects the states on free atoms' orbitals, made orthogonal by Löwdin's method, and our own script averages over energy, so counts and shares are approximate.", "A shell's centre is the mean energy of the middle 80% of its filled states, over all its element's atoms, and its marks are the means around their 10% and 90% points. Its count includes its share of the bonds, so a formally empty shell has one too.", "Energies are from the Fermi level, and states are counted down to −12 eV, or −17 for Y 4d, Ga 4s and Ga 4p. A shell may have gaps between its marks, so its centre is a mean and needn't be a level. Weight in a distant band can pull a mark far out, and the centre too.", "Densities of states are of both spins, and are converged to about 5%, except beside narrow peaks and in dips. Those at the Fermi level are averaged over about 0.1 eV, so beside a steep edge they take in its tail.", "The rest of the states lies in shells that aren't named, such as most elements' outer s, or in no orbital, as between the atoms. Most metals' empty p shells aren't projected on, so their neighbours' counts and shares take in part of that weight.", "The d shell of Y is wide enough to take in part of the neighbours' states, so its weight in the filled states and at the Fermi level can be too high.", "These states are calculated without spin–orbit coupling, which would split Pt 5d."], "values": {"filled_shells": {"Y 4d": {"electrons_per_atom": 2.1, "centre_eV": -2.6, "lower_mark_eV": -7.0, "upper_mark_eV": -0.3}, "Ni 3d": {"electrons_per_atom": 8.8, "centre_eV": -1.81, "lower_mark_eV": -2.7, "upper_mark_eV": -0.9}, "Pt 5d": {"electrons_per_atom": 8.9, "centre_eV": -3.87, "lower_mark_eV": -5.4, "upper_mark_eV": -2.1}, "Ga 4s": {"electrons_per_atom": 1.1, "centre_eV": -6.72, "lower_mark_eV": -9.2, "upper_mark_eV": -2.3}, "Ga 4p": {"electrons_per_atom": 2.3, "centre_eV": -3.02, "lower_mark_eV": -7.2, "upper_mark_eV": -0.6}}, "states_at_the_fermi_level_per_eV_per_atom": 0.36, "mean_states_per_eV_per_atom_in_ranges_from_the_fermi_level": {"−1.5 to 0 eV": 0.64, "−0.3 to 0 eV": 0.44, "0 to 0.3 eV": 0.28, "0 to 1.5 eV": 0.31}, "shares_at_the_fermi_level_percent": {"Y 4d": 40, "Ga 4p": 33, "Ni 3d": 12, "Pt 5d": 6, "Ga 4s": 3, "the rest": 6}, "states_at_the_fermi_level_per_eV_per_atom_of_its_element": {"Y 4d": 0.58, "Ni 3d": 0.34, "Pt 5d": 0.17, "Ga 4s": 0.023, "Ga 4p": 0.24}}, "structure": {"cell": {"a": 6.637, "b": 4.238, "c": 10.105}, "sites": [["Y", "2a", 0, 0, 0], ["Y", "2b", 0.5, 0, 0.1576], ["Ni", "2a", 0, 0, 0.2841], ["Pt", "2b", 0.5, 0, 0.8712], ["Ga", "4c", 0.1886, 0, 0.7134], ["Ga", "4c", 0.2953, 0, 0.4384]], "relaxed_in": "r²SCAN", "starting_structure": "a calculated one from the Open Quantum Materials Database"}, "ground_state": {"method": "r²SCAN", "program": "our DFT code", "energy_above_hull_meV_per_atom": 19, "magnetic_order": "none"}, "notes_on_the_results": {"notes": ["Within 1.5 eV of the Fermi level the density of states, per eV and atom and averaged over about 0.1 eV, is highest (1.01) at the lower end of that range. Within 1.5 eV of the Fermi level it is lowest (0.19) at +0.70 eV."]}, "run_times": {"this_property": ["Our DFT code, r²SCAN single point with density of states (8 atoms, 486 k-points, 2,890-point k-mesh for the density of states): 48 s on 16 vCPUs (AMD EPYC)."]}}